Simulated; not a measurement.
{"formula": "CaAg2Ga5", "space_group": "Immm", "property": "electric field gradients and quadrupole couplings", "method": {"name": "r²SCAN", "program": "dft", "known_error": "In our tests on 74 crystals, 83 quadrupole couplings of various elements lay typically 10% from the measured ones, and within 25% four times in five, though small ones can be far off."}, "notes": ["The gradients are for atoms at rest. Vzz is the tensor's principal value of largest size. A coupling is the size of eQVzz/h, for the isotope's tabulated quadrupole moment Q (Stone, IAEA, INDC(NDS)-0833, 2021). A site's number counts its element's sites in the structure's order."], "caution": "Some of these results are doubtful; see the notes after them.", "values": {"sites": {"Ca": {"Vzz_1e21_V_per_m2": 0.79, "asymmetry": 0.98, "isotope": "43Ca", "quadrupole_coupling_size_MHz": 0.775, "highest_NQR_line_MHz": 0.149}, "Ag": {"Vzz_1e21_V_per_m2": 4.6, "asymmetry": 0.11}, "Ga1": {"Vzz_1e21_V_per_m2": -0.75, "asymmetry": 0.94, "Vzz_axis": "along b", "isotope": "69Ga", "quadrupole_coupling_size_MHz": 3.09, "highest_NQR_line_MHz": 1.76}, "Ga2": {"Vzz_1e21_V_per_m2": -5.61, "asymmetry": 0.34, "Vzz_axis": "along b (towards a neighbouring Ga)", "isotope": "69Ga", "quadrupole_coupling_size_MHz": 23.2, "highest_NQR_line_MHz": 11.8}}}, "structure": {"cell": {"a": 4.001, "b": 7.268, "c": 10.661}, "sites": [["Ca", "2a", 0, 0, 0], ["Ag", "4j", 0.5, 0, 0.2408], ["Ga", "2d", 0.5, 0, 0.5], ["Ga", "8l", 0, 0.187, 0.3716]], "relaxed_in": "r²SCAN", "starting_structure": "a guess, made by putting other elements into a known structure and scaling its cell"}, "ground_state": {"method": "r²SCAN", "program": "dft", "energy_above_hull_meV_per_atom": 90, "magnetic_order": "none"}, "notes_on_the_results": {"notes": ["By Löwdin's projections, Ga1's p orbital along the axis of Vzz holds 0.76 electrons, and the two across it 0.72 each on average; Ga2's p orbital along the axis of Vzz holds 0.84 electrons, and the two across it 0.69 each on average. These counts move charge from anions to cations, so they compare only between sites with like neighbours, and to about 0.03 electron. In our tests an imbalance of under 0.2 electron followed the gradient poorly.", "At Ca and Ag, a coarser mesh of k-points may change the gradient by up to a quarter, or by 0.04 × 10²¹ V/m² where it is small.", "Where the asymmetry is near 1, Vzz's sign and axis say little.", "The remaining notes are on the crystal's structure and ground state.", "The crystal's relaxation began in space group C2/m with 8 atoms in the primitive cell, and ended within 0.03 Å of the higher symmetry of space group Immm."]}, "run_times": {"this_property": ["r²SCAN single point with electric field gradients, 2 runs (8 atoms): 20 s (1,300 k-points) and 28 s (2,560 k-points) on 16 vCPUs (AMD EPYC).", "r²SCAN single point (8 atoms, 540 k-points): 13 s on 16 vCPUs (AMD EPYC).", "Together these used 16 vCPU-minutes."]}}